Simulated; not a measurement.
{"material": "amorphous SiO₂/largely crystalline HfO₂ with an oxide layer of 50% Dy and 50% Ga", "family": "dipole layers between amorphous silica and largely crystalline hafnia", "design": {"dopant": "Ga", "codopant": "Dy", "share": 50}, "added_cations_1e14_per_cm2": {"Dy": 3.63, "Ga": 3.63}, "method": "Learned potentials made this structure. NEP89 quenched the two films, and PET-MAD relaxed them, and then, with every mass set to 25 u, melted the middle of the stack at 5000 K, held it at 3200 K for 4.5 ps, cooled it to 1400 K in 9 ps and then to 100 K, and relaxed it. r²SCAN in our DFT code at 500 eV (PAW, Γ point, dipole correction) then relaxed it for up to 12 steps, towards 0.12 eV/Å. Atoms tagged 0 stayed where the potentials put them, and those tagged 2 moved as one body. The undoped stacks' and crystalline oxides' values were calculated beforehand in our DFT code, with the same PAW files. A threshold shift is the vacuum step of a blank, which is the same stack with a layer of HfO₂, less this stack's. The learned potential is poor for open 4f shells, so it melted Y in place of Dy, and only the DFT relaxation tells the two apart. There Dy is trivalent, with its 4f electrons held in the core, so their levels are left out of the gap.", "check_against_measurements": "This method missed its check: for six elements, differences between mean shifts were 0.32 V off, where 0.25 was allowed and predicting no change gives 0.44. That supports a large change's direction, and not its size. The other quantities are unchecked. Measured with Dy alone, in other stacks: about −0.25 V from a 1 nm cap, of which an unknown share reached the interface (Van Elshocht et al., Journal of Vacuum Science and Technology B 27, 209, 2009). No measured shift was compared for Ga.", "limits": "There is no silicon channel, gate metal or fixed charge, and the layer was put at the interface by hand. The potentials have no explicit long-range electrostatics. PET-MAD's energies favour large dipoles more than r²SCAN's do, so it probably exaggerates differences between layers. The slab's free faces can set its gap. The melt's height is fixed by an assumed volume for each oxide, which the added thickness mostly repeats.", "note": "This is one small glass. Its step scatters from glass to glass by 0.6 to 1.2 V, depending on the layer, so only the mean of many is a prediction. A state's shares are as our DFT code divides it among the atoms, and another division would give other shares.", "caution": "Some of these results are doubtful; see the notes after them.", "zero_of_the_shifts": "The blank only adds HfO₂ to HfO₂, which should shift nothing, yet its vacuum step lies 0.26 ± 0.05 V from that of the stack with no layer, for an unknown cause. So the zero of these shifts is unsure by about that much, and those from the blank were mostly more negative than the measured ones. This layer's mean shift is negative from the blank and positive from the stack with no layer, so the calculation doesn't show which way it moves a threshold.", "threshold_shift_of_all_cells_V": {"mean": -0.204, "standard_error": 0.069, "cells": 127, "mean_from_the_stack_with_no_layer": 0.061}, "r2SCAN": {"vacuum_step_hafnia_less_silica_eV": -1.143, "slab_gap_eV": 4.066, "highest_filled_state_shares": {"O": 0.95, "Si": 0.0, "Hf": 0.02, "Dy": 0.02, "Ga": 0.02}, "lowest_empty_state_shares": {"O": 0.53, "Si": 0.02, "Hf": 0.25, "Dy": 0.02, "Ga": 0.18}, "threshold_shift_V": -1.243, "largest_force_left_eV_per_angstrom": 0.118, "dopants": {"Dy": {"effective_coordination_number": 5.18, "oxygen_bond_angstrom": 2.255, "share_of_its_oxygens_on_Si": 0.15, "share_of_its_oxygens_on_Hf": 0.85}, "Ga": {"effective_coordination_number": 3.83, "oxygen_bond_angstrom": 1.838, "share_of_its_oxygens_on_Si": 0.33, "share_of_its_oxygens_on_Hf": 0.53}}, "Si_O_Si_bridges": 41, "oxygens_on_one_Si": 14, "O_O_bonds": 0}, "structure_from_the_learned_potentials": {"cell_angstrom": [10.5, 10.5, 29.0], "elements": "O Si Si Si O O O Si O O O Si Si O Si O Si Si Si O Si O O Si O O O Si Si O O O O O Si O O Si O O Si O O O O Si O O Si O O O O Si O Si O O O Si Si O O Si O O O O O O O O Hf O O Hf O O O O Hf O O Hf Hf O Hf O O O Hf O Hf O O O O O Hf O Hf O O O Hf O O Hf O O Hf Hf O O Hf O O O O Hf Hf O O O O Hf O Hf O O Hf O O O Hf O O O Hf O Hf O O Hf Dy O O Dy Ga O O Ga O O O Ga O O O Dy Dy O O Ga", "tags": "11100011111001000110111001011001110001011000001100101011000001110010000121212211121221122211111221212111221211112122221122111122221211222222112111111111111111111111", "positions_angstrom": [[3.66, 5.845, 11.385], [3.743, 4.234, 11.476], [6.689, 7.013, 9.218], [1.159, 3.825, 6.061], [6.919, 7.622, 6.076], [6.469, 1.469, 6.298], [10.008, 4.545, 10.111], [8.543, 3.141, 12.299], [1.812, 8.841, 20.103], [5.151, 2.615, 14.916], [3.543, 8.367, 11.075], [8.874, 3.632, 6.386], [10.361, 4.846, 8.562], [7.411, 3.129, 13.592], [3.841, 4.795, 5.865], [1.033, 4.197, 7.648], [7.846, 0.888, 6.975], [8.213, 0.943, 10.123], [3.362, 9.786, 10.287], [4.77, 3.497, 5.466], [8.928, 5.62, 10.794], [9.811, 0.663, 10.233], [9.897, 8.383, 16.85], [8.081, 8.376, 6.96], [1.217, 0.791, 8.298], [8.381, 4.75, 12.063], [1.856, 8.238, 7.478], [0.531, 5.369, 18.89], [0.554, 10.436, 9.503], [8.982, 2.022, 6.68], [10.392, 9.069, 8.93], [5.711, 9.519, 12.82], [5.846, 7.35, 10.568], [5.098, 6.981, 13.112], [2.26, 1.358, 7.195], [3.602, 4.779, 7.464], [3.718, 9.927, 8.688], [5.78, 2.795, 13.486], [2.317, 4.683, 5.272], [8.051, 2.371, 10.944], [5.809, 0.178, 11.762], [7.567, 8.204, 8.52], [1.594, 2.268, 6.046], [10.159, 4.002, 5.435], [4.715, 6.122, 5.543], [6.066, 3.047, 6.349], [2.434, 3.446, 11.866], [7.187, 10.481, 10.926], [0.318, 7.854, 7.954], [0.245, 6.421, 8.727], [1.797, 10.164, 10.517], [8.157, 9.908, 6.419], [5.74, 1.632, 12.434], [4.162, 3.597, 8.406], [9.976, 2.69, 12.831], [4.545, 7.186, 11.523], [7.372, 3.883, 5.824], [3.384, 2.216, 8.007], [7.768, 0.681, 8.561], [3.17, 9.232, 7.312], [5.41, 7.195, 6.553], [4.243, 3.794, 10.001], [7.746, 5.889, 9.711], [9.341, 1.043, 16.393], [5.585, 6.609, 8.068], [2.811, 0.039, 6.418], [4.462, 0.278, 10.88], [9.612, 7.793, 6.833], [8.996, 4.578, 7.709], [4.389, 8.449, 6.621], [5.712, 3.369, 7.921], [4.936, 4.096, 12.752], [4.146, 0.087, 23.299], [9.52, 5.623, 19.46], [5.618, 0.088, 21.914], [3.045, 0.196, 19.658], [2.854, 8.844, 23.671], [8.139, 7.086, 21.72], [3.105, 10.363, 15.373], [4.118, 9.107, 19.087], [0.712, 2.136, 18.296], [8.142, 3.587, 21.721], [7.202, 9.999, 17.723], [4.146, 3.587, 23.302], [6.73, 5.34, 22.206], [1.264, 6.819, 18.546], [7.926, 4.174, 15.66], [5.613, 7.088, 21.912], [0.047, 1.837, 23.722], [0.047, 8.838, 23.724], [4.106, 9.199, 16.846], [9.81, 2.905, 19.442], [8.128, 3.786, 19.492], [4.335, 1.746, 20.05], [4.114, 5.483, 19.561], [2.893, 0.088, 21.713], [5.294, 8.836, 23.727], [1.758, 1.952, 20.096], [9.398, 3.587, 23.302], [7.652, 4.327, 17.627], [1.48, 5.342, 22.2], [1.589, 4.879, 20.021], [8.976, 10.278, 15.476], [8.448, 2.316, 16.091], [1.483, 1.839, 22.199], [0.362, 7.09, 21.909], [2.115, 8.612, 16.913], [6.733, 1.837, 22.207], [4.443, 0.658, 17.573], [9.432, 8.792, 19.534], [9.697, 6.726, 13.54], [8.084, 7.176, 19.603], [5.618, 3.588, 21.915], [6.934, 8.807, 20.126], [1.482, 8.84, 22.198], [0.367, 0.089, 21.908], [0.045, 5.339, 23.725], [5.292, 5.339, 23.728], [7.395, 7.162, 17.728], [3.368, 3.563, 19.596], [9.396, 7.088, 23.302], [8.144, 0.081, 21.721], [4.219, 7.201, 17.604], [1.524, 0.192, 18.329], [6.948, 5.456, 20.03], [8.08, 10.384, 19.422], [2.891, 3.59, 21.718], [9.401, 0.085, 23.301], [8.104, 5.34, 23.675], [8.107, 1.84, 23.676], [0.621, 8.829, 18.355], [2.851, 5.344, 23.671], [0.712, 5.366, 13.392], [9.36, 5.382, 15.178], [6.732, 8.838, 22.205], [2.886, 7.097, 21.716], [0.366, 3.59, 21.909], [2.854, 1.84, 23.67], [4.143, 7.089, 23.3], [5.295, 1.837, 23.728], [3.212, 7.256, 19.367], [7.12, 1.821, 19.684], [8.104, 8.837, 23.678], [7.914, 8.651, 16.374], [3.294, 1.973, 15.876], [1.837, 3.206, 14.729], [0.514, 4.421, 17.582], [5.647, 5.562, 17.743], [5.531, 1.743, 18.605], [6.233, 5.248, 15.381], [9.446, 0.725, 18.049], [1.074, 3.578, 13.082], [0.464, 8.028, 14.077], [0.454, 1.35, 16.226], [2.567, 2.889, 17.832], [4.78, 5.472, 14.283], [5.766, 8.694, 15.702], [3.383, 5.557, 15.325], [9.448, 6.936, 11.539], [1.33, 5.164, 15.56], [0.955, 9.633, 15.334], [5.103, 3.482, 18.272], [7.939, 7.777, 14.389], [6.221, 8.273, 13.963]]}, "structure_after_r2SCAN": {"cell_angstrom": [10.5, 10.5, 29.0], "elements": "O Si Si Si O O O Si O O O Si Si O Si O Si Si Si O Si O O Si O O O Si Si O O O O O Si O O Si O O Si O O O O Si O O Si O O O O Si O Si O O O Si Si O O Si O O O O O O O O Hf O O Hf O O O O Hf O O Hf Hf O Hf O O O Hf O Hf O O O O O Hf O Hf O O O Hf O O Hf O O Hf Hf O O Hf O O O O Hf Hf O O O O Hf O Hf O O Hf O O O Hf O O O Hf O Hf O O Hf Dy O O Dy Ga O O Ga O O O Ga O O O Dy Dy O O Ga", "tags": "11100011111001000110111001011001110001011000001100101011000001110010000121212211121221122211111221212111221211112122221122111122221211222222112111111111111111111111", "positions_angstrom": [[3.614, 5.88, 11.285], [3.686, 4.271, 11.416], [6.679, 7.021, 9.204], [1.159, 3.825, 6.061], [6.919, 7.622, 6.076], [6.469, 1.469, 6.298], [9.987, 4.544, 10.102], [8.461, 3.195, 12.236], [1.776, 8.941, 19.884], [5.071, 2.654, 14.86], [3.518, 8.403, 11.034], [8.874, 3.632, 6.386], [10.361, 4.846, 8.562], [7.327, 3.213, 13.519], [3.841, 4.795, 5.865], [1.033, 4.197, 7.648], [7.846, 0.888, 6.975], [8.185, 0.962, 10.118], [3.334, 9.827, 10.274], [4.77, 3.497, 5.466], [8.89, 5.636, 10.725], [9.786, 0.677, 10.23], [9.923, 8.53, 16.598], [8.081, 8.376, 6.96], [1.217, 0.791, 8.298], [8.321, 4.808, 12.008], [1.856, 8.238, 7.478], [0.468, 5.458, 18.676], [0.531, 10.449, 9.498], [8.982, 2.022, 6.68], [10.392, 9.069, 8.93], [5.589, 9.56, 12.752], [5.835, 7.388, 10.537], [5.071, 6.999, 13.02], [2.26, 1.358, 7.195], [3.602, 4.779, 7.464], [3.718, 9.927, 8.688], [5.702, 2.849, 13.437], [2.317, 4.683, 5.272], [7.996, 2.416, 10.877], [5.752, 0.231, 11.721], [7.567, 8.204, 8.52], [1.594, 2.268, 6.046], [10.159, 4.002, 5.435], [4.715, 6.122, 5.543], [6.066, 3.047, 6.349], [2.355, 3.483, 11.722], [7.152, 10.515, 10.925], [0.318, 7.854, 7.954], [0.245, 6.421, 8.727], [1.769, 10.196, 10.525], [8.157, 9.908, 6.419], [5.707, 1.681, 12.395], [4.162, 3.597, 8.406], [9.89, 2.736, 12.753], [4.51, 7.211, 11.453], [7.372, 3.883, 5.824], [3.384, 2.216, 8.007], [7.768, 0.681, 8.561], [3.17, 9.232, 7.312], [5.41, 7.195, 6.553], [4.27, 3.795, 9.991], [7.696, 5.851, 9.652], [9.395, 1.117, 16.114], [5.585, 6.609, 8.068], [2.811, 0.039, 6.418], [4.406, 0.36, 10.842], [9.612, 7.793, 6.833], [8.996, 4.578, 7.709], [4.389, 8.449, 6.621], [5.712, 3.369, 7.921], [4.837, 4.128, 12.703], [4.092, 0.197, 23.079], [9.47, 5.689, 19.283], [5.564, 0.198, 21.694], [3.018, 0.294, 19.448], [2.799, 8.954, 23.451], [8.084, 7.196, 21.499], [3.134, 10.374, 15.188], [4.103, 9.197, 18.921], [0.659, 2.222, 18.097], [8.087, 3.697, 21.501], [7.159, 10.093, 17.511], [4.092, 3.697, 23.081], [6.676, 5.45, 21.985], [1.174, 6.904, 18.314], [7.92, 4.29, 15.512], [5.559, 7.198, 21.692], [-0.007, 1.947, 23.502], [-0.008, 8.948, 23.504], [4.138, 9.287, 16.683], [9.736, 2.911, 19.26], [8.106, 3.881, 19.321], [4.28, 1.861, 19.866], [4.048, 5.6, 19.36], [2.838, 0.198, 21.493], [5.24, 8.946, 23.507], [1.706, 2.054, 19.876], [9.344, 3.697, 23.082], [7.612, 4.372, 17.458], [1.425, 5.452, 21.98], [1.531, 4.97, 19.798], [8.913, 10.386, 15.212], [8.622, 2.477, 15.841], [1.429, 1.949, 21.978], [0.308, 7.2, 21.689], [2.149, 8.691, 16.806], [6.679, 1.947, 21.987], [4.38, 0.756, 17.414], [9.396, 8.904, 19.316], [9.667, 6.809, 13.386], [8.063, 7.291, 19.399], [5.564, 3.698, 21.694], [6.909, 8.92, 19.899], [1.428, 8.95, 21.977], [0.313, 0.199, 21.688], [-0.01, 5.449, 23.504], [5.237, 5.449, 23.507], [7.44, 7.251, 17.512], [3.315, 3.677, 19.391], [9.342, 7.198, 23.081], [8.09, 0.191, 21.501], [4.238, 7.299, 17.412], [1.491, 0.296, 18.13], [6.89, 5.575, 19.796], [8.046, 10.497, 19.193], [2.836, 3.7, 21.497], [9.346, 0.195, 23.08], [8.05, 5.45, 23.455], [8.053, 1.95, 23.456], [0.58, 8.949, 18.156], [2.796, 5.454, 23.451], [0.603, 5.383, 13.214], [9.318, 5.53, 15.052], [6.677, 8.948, 21.984], [2.832, 7.207, 21.495], [0.311, 3.7, 21.689], [2.8, 1.95, 23.45], [4.089, 7.2, 23.08], [5.24, 1.947, 23.507], [3.151, 7.36, 19.114], [7.061, 1.915, 19.471], [8.05, 8.947, 23.457], [7.914, 8.766, 16.17], [3.166, 1.996, 15.719], [1.801, 3.315, 14.577], [0.42, 4.478, 17.392], [5.658, 5.66, 17.628], [5.472, 1.86, 18.418], [6.178, 5.306, 15.27], [9.426, 0.8, 17.774], [0.999, 3.613, 12.94], [0.523, 8.008, 13.917], [0.524, 1.337, 15.98], [2.508, 3.003, 17.628], [4.714, 5.536, 14.212], [5.784, 8.754, 15.543], [3.278, 5.736, 15.164], [9.395, 6.992, 11.386], [1.253, 5.257, 15.386], [1.022, 9.624, 15.147], [5.053, 3.596, 18.104], [7.935, 7.856, 14.198], [6.201, 8.298, 13.818]]}, "notes_on_the_results": {"known_limit": "Where our DFT code holds a lanthanide's 4f shell in the core, it uses pslibrary's PAW files with an added f projector. That projector was set by agreement with VASP, so a repeat in VASP isn't wholly independent. "}, "run_times": ["melt and quench of 2 cells with the learned potential PET-MAD, 64 runs (164 atoms): 2,379 to 7,115 s each on 4 vCPUs (AMD EPYC, Intel Xeon).", "r²SCAN relaxation in our DFT code, 128 runs (164 atoms): 133 to 1,207 s each on 16 vCPUs (AMD EPYC, Intel Xeon).", "HSE06 single point in our DFT code, 4 runs (164 atoms): 446 to 975 s each on 16 vCPUs (AMD EPYC, Intel Xeon)."]}